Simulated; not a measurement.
{"formula": "CaLa3S4", "space_group": "Cmmm", "property": "relaxed structure and formation energy", "method": {"name": "r²SCAN", "program": "dft", "known_error": "On compounds other than oxides and halides in our tests, it missed measured formation enthalpies by 0.06 eV per atom and volumes by 1.6% on average. Its competing phases and elements may have used any of our builds. Put on one zero, their energies agreed within 0.13 meV per atom in nine of ten, but about one magnetic run in fifty ended in another state."}, "notes": ["A learned potential took the relaxation's first steps, and DFT finished it. No distortion of lower symmetry was looked for, except any that an order of spins or orbitals brings, so the crystal may be unstable against one.", "The hull is built from a list of measured and predicted phases of these elements, in the same method. Most of those were relaxed by a learned potential and then loosely by DFT, which in a few left the potential's cell as it was.", "The states at the Fermi level are averaged over about 0.1 eV.", "A label such as La1 counts that element's sites, in the structure's order.", "The formation energy is relative to fcc Ca, double hcp La and orthorhombic S₈.", "Our list of phases has no other structure of this formula, so none was compared."], "values": {"formation_energy_eV_per_atom": -2.406, "energy_above_hull_meV_per_atom": 35, "cohesive_energy_eV_per_atom": 5.62, "band_gap_eV": 0.0, "states_at_fermi_level_per_eV_per_atom": 0.44, "unenhanced_sommerfeld_coefficient_mJ_per_K2_per_mol_of_atoms": 1.05, "density_g_per_cm3": 4.87, "volume_Å3_per_atom": 24.96, "magnetic_order": "none", "dimensions_of_bonding": 3, "is_polar": false, "nearest_neighbours_Å": {"Ca–S": 2.86, "La–S": 2.92}, "neighbours": {"Ca": "6 S (2 at 2.86 and 4 at 2.87 Å) [CaS₆ octahedron]", "La1": "6 S (4 at 2.98 and 2 at 2.99 Å) [LaS₆ octahedron]", "La2": "6 S (4 at 2.92 and 2 at 2.93 Å) [LaS₆ octahedron]", "S1": "2 Ca at 2.87 Å and 4 La (2 at 2.93 and 2 at 2.98 Å)", "S2": "1 Ca at 2.86 Å and 5 La (4 at 2.92 and 1 at 2.99 Å)"}, "lowest_mixture_of_other_formulas": [{"formula": "LaS", "space_group": "Fm-3m", "share_of_atoms": 0.75, "formation_energy_eV_per_atom": -2.435, "structure_is_from": "the Materials Project"}, {"formula": "CaS", "space_group": "Fm-3m", "share_of_atoms": 0.25, "formation_energy_eV_per_atom": -2.461, "structure_is_from": "the Materials Project"}], "energy_above_that_mixture_meV_per_atom": 35}, "structure": {"cell": {"a": 8.298, "b": 11.697, "c": 4.114}, "sites": [["Ca", "2a", 0, 0, 0], ["La", "2b", 0.5, 0, 0], ["La", "4f", 0.25, 0.25, 0.5], ["S", "4h", 0.2408, 0, 0.5], ["S", "4i", 0, 0.2446, 0]], "relaxed_in": "r²SCAN", "before_relaxation": {"source": "a calculated one from the Alexandria database", "space_group": "Cmmm", "cell": {"a": 8.305, "b": 11.678, "c": 4.11}, "sites": [["Ca", "2a", 0, 0, 0], ["La", "2b", 0.5, 0, 0], ["La", "4f", 0.25, 0.25, 0.5], ["S", "4h", 0.2419, 0, 0.5], ["S", "4i", 0, 0.2451, 0]]}}, "notes_on_the_results": {"notes": ["Through its 6 S, Ca shares edges with 2 Ca and 10 La, and corners with 6 La. Through its 6 S, La1 shares edges with 2 Ca and 10 La, and corners with 6 Ca. Through its 6 S, La2 shares edges with 4 Ca and 8 La, and corners with 6 La (La–S–La 177 to 178°).", "No lower state came from starting with parallel or opposed spins."]}, "run_times": {"relaxation_and_ground_state": ["The learned potential PET-MAD, first guess at the structure, which DFT may not use (8 atoms): 11 s on 4 vCPUs (Intel Xeon).", "r²SCAN single point, 8 runs (8 atoms): from 8 s (144 k-points, light settings) to 20 s (432 k-points) on 4 vCPUs (AMD EPYC), summing to 2.0 min.", "r²SCAN single point, 3 runs (16 atoms, 72 k-points, spin-polarised, light settings): 9 to 10 s each on 16 vCPUs (AMD EPYC), summing to 29 s.", "r²SCAN relaxation (8 atoms, 224 k-points, 4 steps): 8 s on 16 vCPUs (AMD EPYC).", "r²SCAN single point with band energies (8 atoms, 240 k-points, bands at 185 k-points): 12 s on 16 vCPUs (AMD EPYC).", "Together these used 22 vCPU-minutes."]}}